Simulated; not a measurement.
{"material": "amorphous Ta₅₄Zr₄₆ oxide", "nominal_atomic_percent": {"O": 69.42, "Ta": 16.51, "Zr": 14.07}, "how_its_cells_were_made": "The learned potential PET-MAD-S 1.6 cooled 6 melts of about 99 atoms (starting temperature 4000 to 4500 K) at 89 to 99 K/ps, with its pressure corrected to DFT's, to 45% of their starting temperature, and then to 300 K in a few ps. VASP, in r²SCAN+rVV10 without spin, then relaxed each glass's atoms and volume at 0 K. Springs kept the hot anions from pairing. So fast a quench leaves more disorder than a real glass has, and the composition may really crystallise or unmix.", "cell": "Number 2 of 6. One cell's values scatter about the glass's.", "atoms_in_the_cell": {"O": 68, "Ta": 16, "Zr": 14}, "structure": {"method": "A learned potential's quench, last relaxed in r²SCAN+rVV10 by our DFT code.", "cubic_cell_side_angstrom": 10.707, "positions_angstrom": {"O": [[2.17, 1.32, 1.67], [9.01, 1.14, 9.17], [6.02, 7.45, 2.73], [1.66, 4.38, 2.03], [8.4, 8.88, 9.03], [2.41, 9.88, 0.36], [3.94, 3.51, 2.01], [9.76, 8.37, 7.0], [1.09, 0.06, 8.0], [2.21, 5.76, 9.92], [5.87, 9.8, 9.87], [10.5, 4.19, 5.37], [7.59, 4.41, 7.09], [1.55, 1.01, 4.41], [7.04, 5.27, 4.02], [1.64, 6.35, 5.07], [3.95, 3.88, 10.25], [6.41, 2.16, 6.88], [8.15, 6.46, 1.16], [10.03, 4.12, 0.36], [7.12, 0.5, 3.01], [0.3, 10.08, 2.48], [7.79, 9.4, 5.34], [1.71, 7.67, 8.01], [4.26, 9.86, 4.13], [5.84, 0.91, 4.98], [3.41, 0.89, 6.32], [6.09, 7.82, 7.77], [6.7, 4.18, 9.44], [9.74, 1.27, 1.43], [3.65, 6.02, 3.17], [3.23, 9.22, 6.49], [10.01, 6.69, 4.83], [2.25, 8.8, 3.39], [7.32, 10.49, 7.53], [3.22, 7.43, 0.98], [8.53, 2.81, 4.76], [3.51, 9.01, 9.01], [5.4, 5.35, 1.05], [3.02, 5.6, 7.01], [2.26, 4.0, 4.45], [4.77, 4.08, 5.28], [3.67, 1.01, 9.18], [10.5, 5.81, 7.55], [4.02, 1.88, 3.89], [7.28, 3.67, 1.67], [4.04, 3.09, 7.55], [9.52, 0.54, 4.4], [6.65, 1.68, 9.9], [8.14, 6.44, 9.31], [5.09, 1.4, 1.31], [0.31, 2.88, 3.27], [1.47, 3.58, 8.74], [4.42, 7.13, 5.46], [0.92, 2.22, 6.64], [9.65, 3.5, 8.56], [4.88, 9.71, 1.82], [9.31, 1.59, 6.81], [8.19, 9.91, 0.57], [9.19, 8.42, 2.42], [4.86, 5.83, 8.57], [9.48, 4.88, 3.11], [0.12, 9.29, 10.62], [0.0, 6.9, 10.31], [0.88, 9.04, 5.39], [7.74, 6.68, 6.49], [0.8, 6.63, 2.53], [0.71, 1.46, 10.07]], "Ta": [[0.79, 0.22, 0.81], [3.51, 5.51, 5.03], [3.22, 4.38, 8.57], [6.81, 5.85, 2.24], [7.57, 10.56, 9.57], [0.59, 5.08, 3.71], [2.89, 10.58, 7.94], [10.47, 2.18, 5.11], [6.85, 5.85, 8.2], [2.42, 10.08, 4.87], [2.46, 2.7, 2.9], [5.26, 0.51, 3.07], [0.47, 7.21, 6.61], [0.03, 1.9, 8.32], [7.88, 8.57, 7.01], [4.76, 2.27, 5.91]], "Zr": [[9.03, 7.93, 0.09], [4.07, 7.5, 7.46], [0.09, 5.03, 9.47], [5.73, 3.24, 0.43], [0.19, 8.18, 3.51], [7.78, 0.78, 5.61], [7.7, 2.75, 8.39], [8.91, 10.42, 2.51], [8.54, 5.01, 5.27], [3.26, 5.3, 1.08], [4.1, 8.07, 2.82], [1.8, 8.02, 10.17], [4.34, 10.59, 0.02], [9.29, 3.26, 1.88]]}}, "density": {"method": "The volume that VASP's r²SCAN+rVV10 gave after the learned potential's quench.", "known_error": "It was 4% from the measured density (root mean square) in 45 oxide glasses and dense films.", "g_per_cm3": 7.12}, "thermal_conductivity": {"method": "Calculated by the harmonic theory of Allen and Feldman, in r²SCAN+rVV10 without spin, by our plane-wave PAW DFT code. That relaxed the cell's atoms again at its volume, to 0.003 eV/Å, and found its force constants by perturbation theory, at 500 eV and Γ. They were interpolated to 4×4×4 wavevectors, with the long-ranged forces of the Born charges. A mode's diffusivity sums its couplings to the others by the heat flux, and we gave that sum's delta function a Gaussian's standard deviation of 1.2 meV, which is four spacings of the lower half of the modes. The modes have Bose–Einstein statistics, and the structure is frozen at every temperature. Anharmonicity, the long free paths of sound waves, any electrons' heat and a film's interfaces are left out.", "known_error": "It usually reads low, and it failed its check on films. For about 55 bulk oxide glasses at room temperature, it gave a median 0.8 of the measured value, and 0.65 to 1.1 for eight in ten. About a quarter of those were measured as diffusivities, which we multiplied by our own heat capacities. For 19 oxide and nitride films the median was 0.8 too, but that range was 0.5 to 1.6, and it predicted the changes between one laboratory's films no better than assuming none. In–Zn and In–Ga–Zn oxides read 0.45 to 0.75, and no oxide of Hf or Zr could be checked. Other temperatures are nearly unchecked, and the cold values can be much lower still, as Si₃N₄'s was at 100 K.", "at_300_k_w_per_m_k": 0.897, "along_x_y_and_z_at_300_k_w_per_m_k": [0.828, 0.978, 0.884], "by_temperature_w_per_m_k": {"100 K": 0.425, "150 K": 0.599, "200 K": 0.731, "250 K": 0.827, "300 K": 0.897, "400 K": 0.985, "500 K": 1.04, "600 K": 1.07}}, "dielectric_response": {"method": "Perturbation theory in r²SCAN+rVV10 by our DFT code, on a shifted 2×2×2 mesh, with the ions' part from the harmonic modes at Γ. One soft mode can dominate that part in a cell.", "known_error": "These weren't themselves checked against measurements. In 356 oxide cells both constants were a median 2% above those of a method in VASP, whose static constant erred by about 25% against measured oxides. That one was 1.6 to 1.8 times too high for five of nine films with much La or Zr, and only 0.4 to 0.6 of the four highest measured constants, those of Nb₂O₅, SrTa₂O₆, LaLuO₃ and a bismuth borate.", "electronic_dielectric_constant": 4.72, "static_dielectric_constant": 20.7, "mean_born_charges_e": {"O": -2.54, "Ta": 6.09, "Zr": 5.38}}, "run_times": ["r²SCAN+rVV10 relaxation, perturbation theory with a field and Allen–Feldman sums in our DFT code (98 atoms): 486 s on 16 vCPUs (AMD EPYC)."]}